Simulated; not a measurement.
{"formula": "FePt5P", "space_group": "P4/mmm", "property": "electric field gradients and quadrupole couplings", "method": {"name": "r²SCAN", "program": "dft", "known_error": "In our tests on 74 crystals, none a known magnet or with a U, 83 quadrupole couplings lay typically 10% from the measured ones, but small ones can be far off, and in four salts with nearly degenerate d orbitals Fe's Mössbauer splittings were mostly 1.6 to 3 times too large."}, "notes": ["The gradients are for atoms at rest. Vzz is the tensor's principal value of largest size. A site's number counts its element's sites in the structure's order.", "Spin–orbit coupling is left out, which can move the gradients at and beside Pt. In our tests it moved some heavy elements' by next to nothing, and Bi's in Bi₂Se₃ by over half.", "The remaining notes are on the crystal's structure and ground state.", "r²SCAN can give a metal moments that are too large, or that the real one lacks, and can choose the wrong order."], "caution": "Some of these results are doubtful; see the notes after them.", "values": {"sites": {"Fe": {"Vzz_1e21_V_per_m2": -0.95, "asymmetry": 0.75, "Vzz_axis": "at right angles to c"}, "Pt1": {"Vzz_1e21_V_per_m2": null}, "Pt2": {"Vzz_1e21_V_per_m2": null}, "P": {"Vzz_1e21_V_per_m2": 1.23, "asymmetry": 0.09}}}, "structure": {"cell": {"a": 3.907, "c": 6.854}, "sites": [["Fe", "1a", 0, 0, 0], ["Pt", "1c", 0.5, 0.5, 0], ["Pt", "4i", 0, 0.5, 0.2879], ["P", "1d", 0.5, 0.5, 0.5]], "relaxed_in": "r²SCAN", "starting_structure": "a calculated one, made by putting other elements into a structure from the Materials Project or the Crystallography Open Database and relaxing it with the learned potential PET-OMat"}, "ground_state": {"method": "r²SCAN", "program": "dft", "energy_above_hull_meV_per_atom": 0, "magnetic_order": "antiferromagnetic"}, "notes_on_the_results": {"notes": ["In 10²¹ V/m², Vzz comes out as −3.97 (asymmetry 0.22) at Pt1 and +6.9 (asymmetry 0.28) at Pt2. That isn't given as a value, since it's what is left of large parts that cancel, on which our codes have disagreed.", "At Fe, a coarser mesh of k-points changes the gradient by 12%.", "By Löwdin's projections, Fe's d orbitals hold 6.30 electrons, and dxy + dx²−y² − (dxz + dyz)/2 − dz² is −0.04, with z along the axis of Vzz. These counts move charge from anions to cations, so they compare only between sites with like neighbours, and to about 0.03 electron. A positive imbalance makes Vzz more positive, but uneven p orbitals, which aren't counted, often outweigh it.", "At P, a coarser mesh of k-points may change the gradient by up to a quarter, or by 0.04 × 10²¹ V/m² where it is small.", "The gradients are those of the magnetic state, whose order, uneven filling of the orbitals or slight distortion can give a site a gradient or an asymmetry that the structure's symmetry forbids. Where it makes a site's atoms differ, the largest is given. Vzz runs from +6.61 to +6.90 at Pt2."]}, "run_times": {"this_property": ["r²SCAN single point with electric field gradients, 2 runs (14 atoms, spin-polarised): 38 s (480 k-points) and 49 s (864 k-points) on 16 vCPUs (AMD EPYC).", "r²SCAN single point (14 atoms, 480 k-points, spin-polarised): 46 s on 16 vCPUs (AMD EPYC).", "Together these used 35 vCPU-minutes."]}}